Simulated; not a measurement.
{"film": "amorphous In–Sn–Zn oxide (In:Sn:Zn = 4:1:1)", "defect": "a proton", "series": "Protons in whole cells of amorphous oxides, from film to film", "method": "Plane-wave PAW DFT in our DFT code, at the one k-point (¼, ¼, ¼) and at the film's own fixed lattice. r²SCAN found the structures, with the middle of a smooth cutoff at 330 eV in the searches and then at 540 eV. HSE06, DD-PBE0 and HISS are single points at those structures, at 510 eV. DD-PBE0 has 1/ε∞ = 0.248 of exact exchange, by the film's calculated ε∞, and HISS is a double range-separated hybrid. An even number of electrons was relaxed without spin, and then tested for a lower magnetic state in r²SCAN, but not in the hybrids. \"HSE06, relaxed\" has each structure converged again in HSE06. The search alone was at the k-point (½, ½, ½). A site is named by the metals about its O in the perfect film. The proton was relaxed from three starts on every O, and from more on the lower ones, with no anneal of the film. The hydride was relaxed in holes throughout the cell, and again about the lowest. A minimum or a hop wasn't kept if its atoms that move over 0.5 Å are 20 or more, and form a chain across the cell, and so join their own images. A glass can relax for good when it's disturbed. So at low or limiting minima the defect was undone and the film relaxed, and any gain of over 0.05 eV was added back there, and at each minimum that is nearer to that film than to the first. That test can miss a gain, so a low site may still owe some of its depth to one. It can also find a gain that a form hadn't taken, which puts that form too high. At −1, H was also searched throughout the cell as a hydroxyl beside two electrons that metals trap, mostly by drawing two metals together as the O between them made way, or by making room for a lone pair on any Sn, Sb or Ge. That search was at (¼, ¼, ¼), and passed over any form whose undoing left the glass itself lower. Each such form has its own correction for images. It had no hops, so how fast it arises is unknown. The table's energies are r²SCAN single points at 540 eV on the search's structures. An O's lowest minimum may also be one that the search for hops came upon, and the low sites were searched hardest. The cell's lowest were relaxed again at 540 eV. A formation energy has the Fermi level at the same method's conduction edge, with the atoms at rest, counts O from ½O₂ and H from ½H₂, and has Kumagai and Oba's correction for a charge's images, as the mean over the cell's converged structures at that charge. The level is the Fermi level at which the lowest forms that were found at the two charges tie, wherever they lie in the cell. It's counted from that edge, so one in the gap is negative. Lengths, charges and harmonic wavenumbers are r²SCAN's. A metal counts as bonded to O and to H within 2.65 and 2.45 Å for In, 2.6 and 2.35 Å for Sn and 2.5 and 2.25 Å for Zn. A bond to O is broken or made if it passes that by 0.15 Å on both sides.", "film's_making": "The film is modelled by 6 cubic and periodic cells of 150 atoms, with no surface and no hydrogen of their own. They're fully oxidised (In at +3, Sn at +4, Zn at +2), so no cation dopes them, and they have no carriers. A learned potential cooled each from a melt, at 30 K/ps from 1,900 to 700 K, at no pressure. Its cations began mixed at random, and cells so small can't show whether they would separate. r²SCAN relaxed the cells to zero pressure, though a cube keeps a shear stress, mostly of 1 to 2 GPa, and aged them: it put a vacancy (neutral, and +2) or a proton at each O, or a hydride beside each metal atom, relaxed, undid that and relaxed again, and kept forms that were over 0.04 eV lower with no O–O or metal–metal bond. A wider search can still find lower ones. A sputtered or ALD film isn't made so, and its structure may differ.", "known_errors": "The following tests are of the same methods in amorphous In–Ga–Zn oxides, and not in this film. In six cells of different compositions, r²SCAN's search for the proton went on with more starts at every O and about 70% more hops, which lowered the lowest site in one, by 0.06 eV. An anneal by a learned potential, of 32 ps at up to 900 K, then led to a deeper site in two, by 0.12 and 0.18 eV (9 and 15% of the long-range barrier), or in all six, by up to 0.5, if changes that span the cell count. None of those cells was of lowered density. Some of a site's depth in a hybrid may be a gain of the film's that r²SCAN lacks. The remaining tests were of defects at single sites in such films. Forms in five compositions were relaxed again in cells eight times as large, in r²SCAN at the lower cutoff and with no new search. Some bare vacancies then gave their electrons to the band, and fell by 0.4 to 1.5 eV (30% of r²SCAN's gap or more), so the small cell can hold forms that a film wouldn't. They were all three neutral ones whose filled level lay within 0.3 eV of the conduction edge, three of 13 from there to 0.7, and seven of nine at +1 within 0.6, but none of 13 deeper forms. With electrons kept at the defect, 39 levels moved by 0.05 eV (root mean square; 4% of that gap), and 81 formation energies by 0.06, but 20 others, in which more than five atoms move over 0.5 Å, by 0.18 (15%). At the same structures, 16 r²SCAN levels differed in VASP by 0.04 eV, and 40 formation energies by 0.07 (root mean squares; 3 and 5% of the gap). From each method's conduction edge, 29 levels lay on average 0.57 eV higher in r²SCAN than in the RPA with G₀W₀'s edge, and 0.40 higher in HSE06 (19 and 14% of G₀W₀'s gap). DD-PBE0's and HISS's differed from the RPA's by 2 and 5% of it (root mean squares), though their gaps are 17% wider. Those tests were made before the hydroxyl was searched at −1. With about twice the starts its energy stayed within 0.05 eV at 17 of 24 sites, fell at six, by up to 0.3 eV (about 25% of r²SCAN's gap), and rose at one, by 0.4. A site then also starts from the whole cell's other minima, which lowered about one in eight, by a median of 0.3 eV and up to 1.2. Others may be missed by as much. In cells eight times as large, 20 forms with two electrons trapped beside one H were relaxed again too. Five of the nine whose filled level lay over r²SCAN's conduction edge or within 0.3 eV of it gave them to the band, but none of 11 deeper ones. With their electrons kept, their levels moved by 0.05 eV (root mean square; 3% of r²SCAN's gap). With the hydroxyl, 13 r²SCAN levels differed in VASP by 0.02 eV (2% of the gap), and 11 lay on average 0.57 eV over the RPA's, HSE06's 0.36 over, DD-PBE0's 0.04 under and HISS's 0.06 over (19, 12, 1 and 2% of G₀W₀'s gap). The correction for images puts its whole charge at the H, which by a model of two point charges lowers its level by about 0.02 eV.", "lab_check": "Nothing that this method gives for defects in this film has been checked against measurements. Against six measured amorphous oxides with Sn or Mg, HSE06's gaps were on average 31% too narrow, and HISS's and DD-PBE0's 12 and 15% off (root mean squares). What follows is of the same method in oxides of In, Ga and Zn alone. We found no measured thermodynamic level or formation energy of this defect in an amorphous film, so those and their trends with composition are unchecked. r²SCAN and HSE06 make H a shallow donor in crystalline ZnO, In₂O₃ and β-Ga₂O₃, as H or muonium is observed to be, while DD-PBE0 and HISS put its (+1/−1) level 0.3 eV under β-Ga₂O₃'s conduction edge. In dense amorphous InGaZnO₄ each method makes the lowest H⁺ stabler than the lowest H⁻ up to the conduction edge, in all eight cells, and in HSE06 no neutral atom was stable at any of 58 sites, as measured carriers and muons imply. A hydroxyl beside two trapped electrons, which was searched after that check, is stabler than the cell's lowest H⁺ at the edge in one of them in DD-PBE0 and HISS, and in none in r²SCAN or HSE06. With no bar set, H⁻'s filled level there (at the 50 or so sites where it stood out from the valence band) was on average 27% shallower in HSE06 than a measured state that grows with H but may be OH's, and 3 to 6% deeper in HISS and DD-PBE0. Five of hydrogen's harmonic wavenumbers in crystalline ZnO and In₂O₃ were 5.3% from measured ones in r²SCAN (root mean square, with the stretches' anharmonicity taken out), which just misses our bar of 5%. HSE06's gap of amorphous InGaZnO₄ is 21% under measured ones, and DD-PBE0's and HISS's are 8 to 9% over.", "cell": {"name": "cell 6", "atoms": "In40 Sn10 Zn10 O90", "side_Å": 12.47, "film's_density_g/cm³": 6.72, "defects_per_cm³": "5e+20"}, "table_in_r²SCAN": {"columns": "the O and its metals; and at its lowest minimum, H's distances to that O and to the next in Å, the furthest move of an atom of the film in Å, and the energy. Energies are in eV, over the table's lowest.", "rows": ["60 In3 0.979 1.92 0.6 0.53", "61 In3Zn 0.983 1.81 0.5 0.91", "62 In3Sn 0.989 2.06 0.5 1.88", "63 In3Zn 1.066 1.38 0.8 0.42", "64 In3 0.983 2.09 0.4 0.70", "65 In2Sn 0.973 2.37 0.5 1.24", "66 InSn2Zn 0.986 1.78 0.3 1.00", "67 In3Zn 0.975 2.18 1.1 0.65", "68 In4 0.977 1.94 0.6 0.84", "69 In3Zn 0.998 1.72 0.3 1.29", "71 In3Sn 1.005 1.60 0.5 1.31", "72 In2Zn 1.015 1.50 0.7 0.07", "73 In2SnZn 0.991 1.89 1.4 1.38", "74 In3Zn 0.985 1.91 0.7 0.98", "75 In3Zn 1.039 1.43 0.3 0.50", "76 In2SnZn 0.977 2.19 1.5 0.74", "77 InSn2 0.981 1.94 0.3 1.10", "78 In3Zn 1.028 1.62 0.5 0.89", "79 In3Sn 1.026 1.59 0.3 1.12", "80 In2Zn2 1.008 1.58 0.8 1.06", "81 In2Zn2 1.027 1.48 0.8 0.38", "82 In3Sn 0.996 1.65 0.5 1.53", "83 In3 1.012 1.63 0.5 0.60", "84 In2Zn 0.975 1.98 0.9 0.95", "85 In3 0.985 1.69 0.4 0.36", "86 In4Sn 0.978 1.88 0.3 1.54", "87 In2Sn 1.006 1.65 0.4 0.57", "88 In2Sn 0.991 1.69 0.6 0.50", "89 In3Zn 0.974 2.15 0.4 1.25", "90 In2Sn 0.979 1.97 0.5 0.82", "91 In3Sn 0.985 1.85 0.6 1.81", "92 In3Sn 1.052 1.48 0.5 1.77", "93 In3Sn 0.974 2.09 1.4 1.31", "94 In3 1.028 1.56 0.6 0.43", "95 In4 0.976 2.11 1.0 1.73", "96 In2Sn 0.972 2.46 0.2 0.94", "97 In3Sn 1.008 1.62 0.6 1.60", "98 InSnZn2 1.038 1.46 0.6 0.71", "99 In4 0.980 1.91 0.7 0.27", "100 InSn2 0.987 2.12 0.5 1.00", "101 In4 0.977 1.92 1.0 0.59", "102 In3Sn 1.010 1.62 1.2 0.79", "103 In3Zn 1.012 1.61 0.5 0.64", "104 In2SnZn 1.051 1.45 0.3 1.29", "105 In3Sn 0.976 2.26 0.3 1.36", "106 In2Sn 0.985 1.82 0.2 0.68", "107 In4 0.976 2.27 0.6 1.38", "108 In4 0.985 1.80 0.8 1.81", "109 In2SnZn 0.978 1.99 1.4 1.07", "110 In3Zn 0.972 2.06 0.4 0.64", "111 In4 1.029 1.48 0.4 0.71", "112 In2SnZn 1.006 1.65 0.8 1.18", "113 In3Zn 0.968 2.52 0.2 0.97", "114 In3Sn 0.976 2.04 0.5 0.99", "115 In4 1.016 1.48 0.4 0.88", "116 InSn2 0.970 2.27 0.2 1.11", "117 SnZn2 0.981 1.96 0.4 0.94", "118 InSnZn 0.986 1.71 1.3 0.55", "119 In3 1.037 1.45 0.5 1.00", "120 In4 1.004 1.61 0.6 0.72", "121 In3 1.001 1.59 0.2 0.71", "122 In2Sn 0.983 1.87 0.6 0.65", "123 In3Sn 1.047 1.42 0.5 0.73", "124 In3Sn 1.010 1.55 0.8 1.13", "125 In2Sn 1.036 1.52 0.6 0.44", "126 In2Zn2 0.973 2.35 0.6 0.68", "128 InSnZn 0.998 1.77 0.2 0.68", "129 In2SnZn 0.986 1.90 0.8 0.92", "130 Sn2Zn2 1.009 1.67 0.5 0.68", "131 InSn2 1.003 1.62 0.2 0.96", "132 InSn2 0.970 2.29 0.2 0.63", "133 In2Sn2 1.032 1.55 1.3 0.90", "134 In4 1.030 1.53 0.7 1.76", "135 In2Sn2 0.975 2.08 0.9 1.15", "136 In3Zn 0.982 1.93 1.3 1.17", "138 In2Zn2 1.005 1.78 0.8 0.94", "139 In3 0.970 2.30 0.5 0.00", "140 In3 0.973 1.98 0.2 0.30", "141 In3Zn 0.987 1.83 0.6 0.97", "142 In4 0.993 1.79 0.5 1.65", "143 Sn2Zn2 1.006 1.71 0.6 0.89", "144 In3 0.984 2.02 0.6 0.61", "145 In2SnZn 0.972 2.29 0.5 0.93", "146 InSnZn2 1.007 1.70 0.7 0.91", "147 In2SnZn 0.983 1.81 1.3 0.86", "148 In2Zn 1.005 1.61 0.6 0.07", "149 In3Sn 0.979 2.00 0.3 1.50"], "mean_eV": 0.93, "standard_deviation_eV": 0.41, "mean_by_metals_eV": {"In2Zn": "0.36 at 3 sites", "In3": "0.53 at 10 sites", "In2Sn": "0.73 at 8 sites", "In2Zn2": "0.77 at 4 sites", "In3Zn": "0.87 at 13 sites", "InSn2": "0.96 at 5 sites", "In2SnZn": "1.05 at 8 sites", "In4": "1.12 at 11 sites", "In3Sn": "1.35 at 14 sites"}}, "O_on_which_no_minimum_was_kept": {"In2Sn": 1, "In3Sn": 1, "In2Zn": 1}, "cell's_gap_eV": {"r²SCAN": 1.08, "HSE06": 2.05, "DD-PBE0": 2.72, "HISS": 2.98, "HSE06, relaxed": 2.11}, "lowest_at_charge_+1": [{"site": "O 139 (In3)", "its_metals_in_the_perfect_film_(and_how_many_O_each_has)": "In at 2.09 Å (5 O), In at 2.09 Å (6 O), In at 2.15 Å (5 O)", "hydrogen_is": "a hydroxyl", "hydrogen": [{"nearest_O_Å": 0.969, "next_O_Å": 2.31, "between_those_O_Å": 3.04, "nearest_O's_metals": "In at 2.19 Å (6 O), In at 2.22 Å (5 O), In at 2.57 Å (6 O)", "Bader_charge_e": 0.58}], "H's_wavenumbers_cm⁻¹": [3695, 863, 643], "film's_change": {"furthest_move": "In by 0.45 Å", "bonds_made": "1 In–O"}, "atoms_within_3.5_Å_xyz": "H 0.00 0.00 0.00; O -0.73 0.41 0.50; O 2.01 -0.91 0.67; O -0.80 -2.26 -0.69; In -0.83 2.45 -0.37; In -0.03 0.92 2.51; O -0.15 1.66 -2.13; In -1.63 -1.90 1.18; O 0.11 -1.20 2.71; In 1.31 -2.57 -0.80; O 1.90 -1.14 -2.29; O 2.58 1.77 -0.90; O 0.06 2.94 1.46; Sn 3.24 0.68 0.70; In 1.77 1.03 -2.76", "formation_energy_eV": {"r²SCAN": -1.69, "HSE06": -1.54, "DD-PBE0": -1.25, "HISS": -1.17, "HSE06, relaxed": -1.51}}, {"site": "O 139 (In3)", "its_metals_in_the_perfect_film_(and_how_many_O_each_has)": "In at 2.09 Å (5 O), In at 2.09 Å (6 O), In at 2.15 Å (5 O)", "hydrogen_is": "a hydroxyl", "hydrogen": [{"nearest_O_Å": 0.968, "next_O_Å": 2.16, "between_those_O_Å": 2.96, "nearest_O's_metals": "In at 2.14 Å (5 O), In at 2.15 Å (6 O)", "Bader_charge_e": 0.6}], "H's_wavenumbers_cm⁻¹": [3702, 836, 519], "film's_change": {"furthest_move": "In by 1.10 Å", "move_over_0.5_Å": "1 In", "bonds_broken": "2 In–O", "bonds_made": "2 In–O"}, "atoms_within_3.5_Å_xyz": "H 0.00 0.00 0.00; O -0.40 0.69 0.55; O -0.41 -2.01 -0.66; O 2.43 -0.75 0.78; In -0.40 2.65 -0.30; In 0.38 1.03 2.53; O 0.26 1.90 -2.08; In -1.76 -2.10 0.94; In 1.71 -2.37 -0.69; O 0.62 -0.98 2.94; O -2.24 -0.60 2.28; O 2.30 -0.97 -2.20", "formation_energy_eV": {"r²SCAN": -1.65, "HSE06": -1.45, "DD-PBE0": -1.16, "HISS": -1.01, "HSE06, relaxed": -1.43}}, {"site": "O 72 (In2Zn)", "its_metals_in_the_perfect_film_(and_how_many_O_each_has)": "Zn at 1.88 Å (4 O), In at 2.06 Å (5 O), In at 2.25 Å (6 O)", "hydrogen_is": "a hydroxyl", "hydrogen": [{"nearest_O_Å": 1.015, "next_O_Å": 1.5, "between_those_O_Å": 2.48, "nearest_O's_metals": "Zn at 1.89 Å (4 O), In at 2.08 Å (5 O)", "Bader_charge_e": 0.63}], "H's_wavenumbers_cm⁻¹": [2697, 1230, 1081], "film's_change": {"furthest_move": "O by 0.70 Å", "move_over_0.5_Å": "2 O and 1 In", "bonds_broken": "1 In–O", "bonds_made": "1 In–O"}, "atoms_within_3.5_Å_xyz": "H 0.00 0.00 0.00; O -0.45 0.73 0.54; O 0.77 -1.24 -0.35; Zn -2.03 -0.09 1.15; In 2.23 -0.75 1.06; In -1.03 2.48 -0.43; O -1.37 -1.78 -1.77; Sn -0.65 -2.81 -0.16; O -1.67 -2.03 1.52; O 0.49 0.51 -2.98; In 0.72 -1.64 -2.52; O 3.18 0.50 -0.49; O -2.53 1.48 -1.50; Zn -1.48 0.70 -2.93; O 2.47 1.23 1.94", "formation_energy_eV": {"r²SCAN": -1.63, "HSE06": -1.63, "DD-PBE0": -1.33, "HISS": -1.39, "HSE06, relaxed": -1.59}}], "lowest_H⁻_at_charge_−1,_from_159_starts": [{"hydrogen_is": "H on metal", "hydrogen": [{"nearest_O_Å": 2.514, "its_metals": "Zn at 1.66 Å (4 O), In at 1.85 Å (5 O)", "Bader_charge_e": -0.44}], "H's_wavenumbers_cm⁻¹": [1803, 710, 518], "film's_change": {"furthest_move": "Zn by 0.42 Å"}, "atoms_within_3.5_Å_xyz": "H 0.00 0.00 0.00; Zn 1.33 0.37 -0.92; In -1.56 -0.78 0.62; O -0.54 -0.25 2.44; O 2.26 1.04 0.74; O -1.43 -1.82 -1.24; O -2.32 1.21 -0.39; In 1.56 -0.37 2.22; O 1.95 -1.51 -1.28; O 0.83 2.33 -1.41; O 1.11 -2.59 1.35; Zn 0.34 -2.22 -2.27; In -1.18 2.97 -0.72; O 0.84 0.06 -3.29", "formation_energy_eV": {"r²SCAN": 1.53, "HSE06": 1.5, "DD-PBE0": 1.2, "HISS": 1.13, "HSE06, relaxed": 1.44}}, {"hydrogen_is": "H on metal", "hydrogen": [{"nearest_O_Å": 2.603, "its_metals": "In at 1.83 Å (3 O), In at 2.01 Å (5 O)", "Bader_charge_e": -0.45}], "H's_wavenumbers_cm⁻¹": [1577, 802, 546], "film's_change": {"furthest_move": "In by 0.95 Å", "move_over_0.5_Å": "1 In", "bonds_broken": "2 In–O"}, "atoms_within_3.5_Å_xyz": "H 0.00 0.00 0.00; In 1.04 -0.79 1.28; In -1.36 1.44 -0.33; O -2.29 -0.31 -1.20; O 0.41 -0.71 -2.61; O -2.11 0.80 1.57; O -0.19 2.63 1.08; O 2.35 0.82 1.40; O 2.07 -2.01 -0.04; O 0.27 -0.27 3.11; Zn -2.39 -2.04 -0.31; O -0.27 2.37 -2.07; O -0.80 -3.03 -0.44; In 0.91 -2.78 -1.57; In 1.42 1.16 -2.89; In 2.05 2.69 0.53; Sn -1.55 -0.57 -3.02", "formation_energy_eV": {"r²SCAN": 1.54, "HSE06": 1.41, "DD-PBE0": 1.11, "HISS": 0.97, "HSE06, relaxed": 1.38}}], "level_(+1/−1)_with_H⁻_alone_at_−1,_from_the_conduction_edge_eV": {"r²SCAN": 1.61, "HSE06": 1.52, "DD-PBE0": 1.22, "HISS": 1.18, "HSE06, relaxed": 1.48}, "methods_agree_on_its_sign": true, "lowest_hydroxyls_beside_two_trapped_electrons_at_charge_−1,_from_373_starts": [{"hydrogen_is": "a hydroxyl", "hydrogen": [{"nearest_O_Å": 0.975, "next_O_Å": 2.08, "between_those_O_Å": 2.69, "nearest_O's_metals": "Zn at 2.11 Å (5 O), In at 2.24 Å (5 O), In at 2.42 Å (5 O)", "Bader_charge_e": 0.58}], "trapped_electrons": {"of_the_highest_filled_level": "Sn with 3 O has 27% (and gains 0.82 e)"}, "H's_wavenumbers_cm⁻¹": [3596, 901, 812], "film's_change": {"furthest_move": "O by 1.44 Å", "move_over_0.5_Å": "1 O and 1 Zn", "bonds_broken": "1 Sn–O and 1 Zn–O", "bonds_made": "1 Zn–O"}, "atoms_within_3.5_Å_xyz": "H 0.00 0.00 0.00; O -0.29 -0.31 -0.88; O -0.03 -1.35 1.58; In -0.99 -2.28 -0.07; Zn 1.54 -0.63 -1.89; O 2.55 -0.06 -0.22; In -0.69 1.94 -1.70; O 0.46 2.68 -0.08; In 2.07 -1.40 1.39; O 1.29 1.38 -2.41; O -0.15 1.48 2.74; In 2.41 2.11 -0.69; In -0.72 -0.55 3.33", "formation_energy_eV": {"r²SCAN": 0.55, "HSE06": 0.38, "DD-PBE0": 0.09, "HISS": 0.09, "HSE06, relaxed": 0.34}, "notes": ["Here, in r²SCAN, the highest filled level lies over the conduction edge or within 0.3 eV of it, so in a larger cell the band may take its electrons."]}, {"hydrogen_is": "a hydroxyl", "hydrogen": [{"nearest_O_Å": 1.019, "next_O_Å": 1.55, "between_those_O_Å": 2.56, "nearest_O's_metals": "Sn at 2.04 Å (5 O), In at 2.29 Å (6 O)", "Bader_charge_e": 0.62}], "trapped_electrons": {"of_the_highest_filled_level": "In with 3 O has 23% (and gains 0.69 e), In with 5 O has 11% (and gains 0.34 e)", "closest_of_those_metals": "In–In at 2.82 Å, against 3.40 in the perfect film"}, "H's_wavenumbers_cm⁻¹": [2646, 1365, 952], "film's_change": {"furthest_move": "O by 1.34 Å", "move_over_0.5_Å": "8 O and 5 In", "bonds_broken": "5 In–O", "bonds_made": "7 In–O, 1 Sn–O and 1 Zn–O"}, "atoms_within_3.5_Å_xyz": "H 0.00 0.00 0.00; O -0.35 0.23 0.93; O 0.64 -0.08 -1.41; Sn 1.20 -0.53 2.02; In -0.66 1.47 -1.80; O -2.30 0.12 -1.18; O 2.44 0.82 0.89; In -2.61 -0.05 1.00; In 2.63 0.62 -1.27; O 0.88 -2.41 1.59; O 1.02 2.66 -1.06; In 1.12 -1.85 -2.54; O -2.44 2.09 0.94; In -0.70 2.83 1.78; O 2.85 -1.54 -1.09; O 0.65 -3.25 -1.11", "formation_energy_eV": {"r²SCAN": 0.76, "HSE06": 0.62, "DD-PBE0": 0.33, "HISS": 0.54, "HSE06, relaxed": 0.57}, "notes": ["Here, in r²SCAN, the highest filled level lies over the conduction edge or within 0.3 eV of it, so in a larger cell the band may take its electrons.", "The film doesn't go back once this form is undone, but in r²SCAN stays 0.30 eV over where it began, which could hide a gain of its own."]}, {"hydrogen_is": "a hydroxyl", "hydrogen": [{"nearest_O_Å": 0.975, "next_O_Å": 2.06, "between_those_O_Å": 2.99, "nearest_O's_metals": "Zn at 2.05 Å (4 O), In at 2.16 Å (6 O), In at 2.48 Å (5 O)", "Bader_charge_e": 0.56}], "trapped_electrons": {"of_the_highest_filled_level": "In with 5 O has 20% (and gains 0.56 e), In with 5 O has 13% (and gains 0.40 e)", "closest_of_those_metals": "In–In at 2.78 Å, against 3.28 in the perfect film"}, "H's_wavenumbers_cm⁻¹": [3552, 990, 645], "film's_change": {"furthest_move": "O by 1.16 Å", "move_over_0.5_Å": "1 O", "bonds_broken": "1 In–O", "bonds_made": "1 In–O and 1 Sn–O"}, "atoms_within_3.5_Å_xyz": "H 0.00 0.00 0.00; O -0.96 0.14 -0.09; O 1.76 -1.03 0.26; Zn -1.14 -0.42 -2.05; Zn 2.16 0.90 1.02; In -1.29 2.07 0.83; O 0.57 0.31 -2.51; O 0.87 2.37 0.66; In 0.42 -2.71 0.19; O -0.77 -2.06 1.87; O -0.94 -2.39 -1.49; O -1.53 0.62 2.50; In -2.62 -0.91 1.43; In 2.46 -0.62 -1.85; O -0.88 2.81 -1.45; In 0.12 -0.62 3.23; O 1.27 1.12 2.97; O 3.16 1.13 -0.87", "formation_energy_eV": {"r²SCAN": 0.76, "HSE06": 0.58, "DD-PBE0": 0.29, "HISS": 0.34, "HSE06, relaxed": 0.53}, "notes": ["Here, in r²SCAN, the highest filled level lies over the conduction edge or within 0.3 eV of it, so in a larger cell the band may take its electrons."]}], "that_level_with_the_lower_of_H⁻_and_a_hydroxyl_beside_two_trapped_electrons_eV": {"r²SCAN": 1.12, "HSE06": 1.01, "DD-PBE0": 0.71, "HISS": 0.74, "HSE06, relaxed": 0.96}, "methods_agree_on_that_one's_sign": true, "note_on_it": "In r²SCAN it rests on a shallow trap, whose electrons the band may take in a larger cell.", "notes": ["The defect was undone at 57 minima of charge +1, and the film gained under 0.05 eV at each."], "run_times": ["rough r²SCAN relaxations of a search, in our DFT code, 173 runs (150 to 151 atoms): 79 to 3,043 s each on 4 vCPUs (AMD EPYC, AMD EPYC 9755, Intel Xeon).", "r²SCAN single points at the search's sites, with the search for lower states, in our DFT code, 4 runs (151 atoms): 68 to 122 s each on one H100.", "r²SCAN relaxation and single point, in our DFT code, 11 runs (150 to 151 atoms): 142 to 626 s each on 8 vCPUs (AMD EPYC, AMD EPYC 9755, Intel Xeon).", "single points in HSE06, DD-PBE0, HISS, with the search for lower states, in our DFT code, 21 runs (150 to 151 atoms): 36 to 66 s each on one H100.", "HSE06 relaxation and single point, in our DFT code, 10 runs (150 to 151 atoms): 20 to 37 s each on one H100.", "single points in r²SCAN, HSE06, DD-PBE0, HISS, with the search for lower states, in our DFT code (150 atoms): 2,553 s on 32 vCPUs (AMD EPYC).", "single points in HSE06, with the search for lower states, in our DFT code (150 atoms): 931 s on 32 vCPUs (AMD EPYC 9755).", "the whole cell's rough r²SCAN force constants, by finite differences, in our DFT code, 15 runs (151 atoms): 102 to 175 s each on one H100.", "r²SCAN saddle search and single point, in our DFT code, 11 runs (151 atoms): 241 to 446 s each on 8 vCPUs (AMD EPYC, AMD EPYC 9755, Intel Xeon).", "HSE06 saddle search and single point, in our DFT code, 11 runs (151 atoms): 27 to 57 s each on one H100.", "the molecule H₂ in each method, in our DFT code (2 atoms): 56 s on one H200.", "r²SCAN force constants by finite differences, in our DFT code, 9 runs (151 atoms): 221 to 992 s each on 8 vCPUs (AMD EPYC 9755, Intel Xeon)."]}